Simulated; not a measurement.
{"formula": "TlCd2InCl6", "space_group": "C2/c", "property": "Bader charges", "method": {"name": "r²SCAN+rVV10, with Bader's analysis of the density", "program": "our DFT code", "known_error": "In our tests on over 100 crystals, our DFT code's and VASP's mean charges of an element differed by 0.01 e in the median, and by about 0.3 e at most, in perchlorates, where our DFT code's match a calculation with all the electrons."}, "notes": ["A Bader charge is not an oxidation state: in a salt it's usually smaller, and in an alloy it also counts how the atoms share the space.", "Our own script averages the atoms' charges, and gives any maximum of the density on a bond between two like atoms of a non-metal or metalloid to those atoms.", "The values leave out spin–orbit coupling.", "The remaining notes are on the crystal's structure and ground state.", "Without spin–orbit coupling, the gap in r²SCAN+rVV10 of a halide of Tl or Pb is typically about 10% too narrow."], "caution": "The crystal's structure or ground state is in some doubt; see the notes after the results.", "values": {"mean_charges_e": {"Tl": 0.76, "Cd": 1.21, "In": 0.8, "Cl": -0.66}, "mean_basin_volumes_Å3": {"Tl": 30.7, "Cd": 18.0, "In": 27.3, "Cl": 30.2}}, "structure": {"cell": {"a": 14.443, "b": 10.989, "c": 7.107, "beta": 97.13}, "sites": [["Tl", "4e", 0, 0.168, 0.25], ["Cd", "8f", 0.2315, 0.1149, 0.6794], ["In", "4e", 0, 0.5381, 0.25], ["Cl", "8f", 0.1349, 0.3536, 0.0711], ["Cl", "8f", 0.1502, 0.3145, 0.5741], ["Cl", "8f", 0.1381, 0.0308, -0.0459]], "relaxed_in": "r²SCAN+rVV10", "starting_structure": "a calculated one from the Alexandria database"}, "ground_state": {"method": "r²SCAN+rVV10", "program": "our DFT code", "energy_above_hull_meV_per_atom": 83, "magnetic_order": "none"}, "notes_on_the_results": {"notes": ["The remaining notes are on the crystal's structure and ground state.", "The crystal's relaxation moved far from the starting structure.", "Started from a learned potential's guess instead, DFT relaxes the crystal into another form, with space group C2/c and 25.74 Å³ per atom, which is 14 meV per atom lower, and which the energy above the hull doesn't count."]}, "run_times": {"this_property": ["Our DFT code, r²SCAN+rVV10 single point with Bader charges (20 atoms, 80 k-points): 27 s on 16 vCPUs (Intel Xeon)."]}}